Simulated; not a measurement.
{"formula": "Ba6Lu2W3O18", "space_group": "R-3m", "property": "phonon spectrum", "method": {"name": "harmonic phonons by finite displacements in r²SCAN", "program": "The DFT code for the forces and phonopy 4.13 for the interpolation, with our own scripts for the force constants and sums", "known_error": "In our tests of r²SCAN on insulators without moments, the highest optical frequency at Γ, without any longitudinal shift, was typically 1.3% from the measured one (91 crystals) and the entropy at 298 K 1.2% (62), with nine in ten within about 6 and 4%, but one soft polar mode was 30% too low."}, "notes": ["The force constants are from frozen waves at 4 distinct wavevectors, on a superlattice that is at least 11 Å across.", "The LO–TO splitting is from Born charges and ε∞ found by perturbation theory with r²SCAN.", "The optical frequencies at Γ are without the shift of the longitudinal modes.", "The sums over the modes are given whether or not the crystal survives to each temperature, and leave out anharmonicity and thermal expansion.", "An instability between the calculated wavevectors could be missed, as could a weak one to a uniform strain.", "The Debye temperature is that of a Debye spectrum with the same mean frequency, and can lie far from the usual one, which rests on the sound waves.", "The dispersion's lines are in the reciprocal axes of the conventional cell, and run from Γ up to the wave that doubles the primitive cell. A point with * is interpolated, which is least sure for the lowest branches, and can make a real mode imaginary. At ζ = 0 the longitudinal modes have their shift for that direction.", "Wavevectors q are in the reciprocal axes of the conventional cell.", "The values leave out spin–orbit coupling.", "The remaining notes are on the crystal's structure and ground state.", "In a wide-gap oxide of Ti, V, Nb, Ta, Mo or W, the gap in r²SCAN is typically 0 to 15% below the measured edge of absorption, by our tests.", "With spin–orbit coupling a gap in r²SCAN is usually too narrow, so it needn't be nearer the real one than the gap without."], "structure": {"cell": {"a": 5.856, "c": 42.671}, "sites": [["Ba", "6c", 0, 0, 0.0876], ["Ba", "6c", 0, 0, 0.1875], ["Ba", "6c", 0, 0, 0.3636], ["Lu", "6c", 0, 0, 0.2753], ["W", "3a", 0, 0, 0], ["W", "6c", 0, 0, 0.4486], ["O", "18h", 0.155, 0.845, 0.418], ["O", "18h", 0.1559, 0.8441, 0.9742], ["O", "18h", 0.1582, 0.8418, 0.5304]], "relaxed_in": "r²SCAN", "starting_structure": "a calculated one from the Materials Project"}, "values": {"has_imaginary_modes": false, "highest_frequency_cm-1": 853, "optical_frequencies_at_gamma_cm-1": [58, 58, 60, 60, 65, 86, 91, 95, 95, 96, 96, 96, 96, 99, 103, 105, 107, 107, 107, 115, 115, 117, 117, 123, 123, 128, 128, 135, 136, 136, 148, 152, 152, 173, 173, 186, 186, 191, 194, 216, 220, 236, 236, 237, 261, 261, 264, 264, 278, 278, 285, 285, 302, 317, 317, 397, 397, 408, 408, 411, 416, 417, 417, 426, 431, 440, 540, 540, 540, 540, 572, 572, 581, 591, 591, 671, 671, 682, 682, 721, 754, 835, 849, 849], "highest_longitudinal_frequency_at_gamma_cm-1": 853, "frequencies_at_zone_boundary_cm-1": {"q = (0, 0, 3/2)": [25, 25, 37, 37, 50, 65, 77, 78, 78, 85, 85, 88, 89, 92, 92, 100, 103, 103, 104, 105, 105, 111, 116, 117, 117, 124, 124, 128, 128, 137, 140, 145, 145, 147, 147, 156, 173, 173, 186, 186, 189, 204, 211, 224, 233, 233, 236, 265, 265, 265, 265, 273, 273, 293, 293, 312, 312, 400, 402, 402, 403, 403, 416, 418, 418, 420, 423, 436, 437, 540, 540, 540, 540, 572, 572, 591, 591, 671, 671, 682, 682, 710, 727, 751, 836, 848, 853], "q = (1/2, 0, 1/2)": [63, 65, 68, 76, 78, 81, 84, 84, 85, 88, 88, 91, 92, 92, 95, 96, 96, 99, 114, 116, 116, 120, 121, 129, 130, 131, 138, 142, 143, 147, 157, 157, 163, 171, 172, 176, 178, 181, 188, 212, 214, 215, 220, 240, 251, 254, 261, 271, 274, 279, 297, 306, 308, 321, 329, 332, 348, 374, 384, 384, 385, 398, 403, 403, 413, 430, 437, 444, 450, 533, 534, 536, 548, 554, 568, 573, 589, 596, 670, 682, 725, 729, 741, 769, 828, 839, 840], "q = (0, 1/2, 1)": [63, 64, 68, 75, 78, 81, 83, 85, 85, 88, 89, 90, 91, 91, 92, 97, 97, 106, 108, 113, 116, 120, 126, 129, 131, 135, 136, 141, 144, 147, 155, 159, 162, 172, 173, 173, 177, 184, 193, 202, 207, 217, 228, 243, 247, 256, 262, 269, 273, 282, 286, 307, 308, 321, 331, 333, 357, 377, 379, 380, 390, 394, 397, 407, 417, 430, 439, 442, 450, 534, 535, 536, 549, 550, 568, 575, 590, 596, 670, 682, 725, 729, 739, 770, 828, 839, 840]}, "dispersion_cm-1": {"(ζ, 0, 0)": {"ζ = 0": [0, 0, 0, 58, 58, 60, 64, 65, 86, 91, 95, 95, 96, 96, 96, 97, 99, 103, 105, 107, 107, 107, 115, 115, 117, 123, 123, 127, 128, 133, 135, 136, 138, 148, 152, 152, 173, 186, 186, 191, 194, 201, 216, 220, 236, 236, 237, 261, 264, 264, 278, 278, 283, 285, 302, 316, 317, 397, 397, 399, 408, 411, 411, 416, 417, 417, 426, 431, 440, 540, 540, 540, 557, 572, 581, 591, 591, 620, 671, 671, 682, 721, 754, 759, 835, 849, 849], "ζ = 3/4*": [50, 50, 54, 58, 70, 77, 79, 86, 87, 88, 91, 94, 97, 98, 99, 100, 101, 105, 109, 113, 114, 115, 117, 120, 122, 123, 127, 129, 135, 136, 149, 150, 157, 158, 163, 165, 176, 181, 184, 188, 200, 206, 224, 232, 242, 249, 256, 268, 270, 275, 284, 290, 297, 298, 316, 317, 327, 377, 391, 395, 396, 403, 411, 413, 416, 430, 432, 438, 441, 538, 538, 541, 546, 568, 573, 582, 594, 603, 670, 682, 695, 729, 741, 769, 832, 844, 845], "ζ = 3/2": [63, 64, 68, 75, 78, 81, 83, 85, 85, 88, 89, 90, 91, 91, 92, 97, 97, 106, 108, 113, 116, 120, 126, 129, 131, 135, 136, 141, 144, 147, 155, 159, 162, 172, 173, 173, 177, 184, 193, 202, 207, 217, 228, 243, 247, 256, 262, 269, 273, 282, 286, 307, 308, 321, 331, 333, 357, 377, 379, 380, 390, 394, 397, 407, 417, 430, 439, 442, 450, 534, 535, 536, 549, 550, 568, 575, 590, 596, 670, 682, 725, 729, 739, 770, 828, 839, 840]}, "(ζ, ζ, 0)": {"ζ = 0": [0, 0, 0, 58, 58, 60, 64, 65, 86, 91, 95, 95, 96, 96, 96, 97, 99, 103, 105, 107, 107, 107, 115, 115, 117, 123, 123, 127, 128, 133, 135, 136, 138, 148, 152, 152, 173, 186, 186, 191, 194, 201, 216, 220, 236, 236, 237, 261, 264, 264, 278, 278, 283, 285, 302, 316, 317, 397, 397, 399, 408, 411, 411, 416, 417, 417, 426, 431, 440, 540, 540, 540, 557, 572, 581, 591, 591, 620, 671, 671, 682, 721, 754, 759, 835, 849, 849], "ζ = 1/3*": [59, 66, 66, 82, 83, 86, 86, 87, 88, 89, 91, 91, 92, 95, 95, 97, 98, 103, 106, 110, 111, 117, 126, 131, 138, 141, 144, 151, 154, 156, 158, 161, 162, 164, 171, 173, 182, 183, 194, 202, 204, 214, 239, 240, 266, 269, 274, 279, 284, 287, 289, 302, 315, 322, 336, 337, 344, 353, 364, 372, 387, 391, 410, 411, 416, 435, 441, 442, 443, 532, 536, 545, 545, 556, 566, 576, 580, 588, 672, 672, 736, 736, 750, 750, 826, 837, 839], "ζ = 1/2": [63, 64, 68, 75, 78, 81, 83, 85, 85, 88, 89, 90, 91, 91, 92, 97, 97, 106, 108, 113, 116, 120, 126, 129, 131, 135, 136, 141, 144, 147, 155, 159, 162, 172, 173, 173, 177, 184, 193, 202, 207, 217, 228, 243, 247, 256, 262, 269, 273, 282, 286, 307, 308, 321, 331, 333, 357, 377, 379, 380, 390, 394, 397, 407, 417, 430, 439, 442, 450, 534, 535, 536, 549, 550, 568, 575, 590, 596, 670, 682, 725, 729, 739, 770, 828, 839, 840]}, "(0, 0, ζ)": {"ζ = 0": [0, 0, 0, 58, 58, 60, 60, 65, 86, 95, 95, 96, 96, 96, 96, 97, 99, 103, 107, 107, 107, 114, 115, 117, 117, 123, 123, 123, 128, 128, 135, 136, 136, 152, 152, 156, 173, 173, 186, 186, 194, 202, 216, 220, 236, 236, 237, 261, 261, 264, 264, 278, 278, 285, 285, 317, 317, 397, 397, 399, 408, 408, 416, 417, 417, 420, 426, 431, 440, 540, 540, 540, 540, 572, 572, 591, 591, 671, 671, 682, 682, 714, 721, 754, 835, 849, 853], "ζ = 3/4*": [15, 15, 29, 46, 46, 70, 70, 70, 82, 89, 90, 90, 94, 94, 97, 100, 100, 100, 105, 106, 106, 112, 115, 117, 117, 123, 123, 128, 128, 131, 138, 140, 140, 151, 151, 156, 173, 173, 186, 186, 192, 203, 213, 222, 234, 234, 237, 262, 262, 265, 265, 275, 275, 289, 289, 314, 314, 398, 398, 400, 406, 406, 416, 418, 418, 420, 424, 433, 439, 540, 540, 540, 540, 572, 572, 591, 591, 671, 671, 682, 682, 712, 725, 752, 835, 849, 853], "ζ = 3/2": [25, 25, 37, 37, 50, 65, 77, 78, 78, 85, 85, 88, 89, 92, 92, 100, 103, 103, 104, 105, 105, 111, 116, 117, 117, 124, 124, 128, 128, 137, 140, 145, 145, 147, 147, 156, 173, 173, 186, 186, 189, 204, 211, 224, 233, 233, 236, 265, 265, 265, 265, 273, 273, 293, 293, 312, 312, 400, 402, 402, 403, 403, 416, 418, 418, 420, 423, 436, 437, 540, 540, 540, 540, 572, 572, 591, 591, 671, 671, 682, 682, 710, 727, 751, 836, 848, 853]}}, "density_of_states": {"bin_width_cm-1": 50, "percent_of_modes": [1, 17, 17, 11, 6, 9, 5, 5, 9, 0, 5, 5, 0, 3, 3, 1, 3, 0]}, "mean_frequency_cm-1": 301, "mean_frequency_by_element_cm-1": {"Ba": 100, "Lu": 147, "W": 194, "O": 402}, "debye_temperature_of_the_mean_frequency_K": 577, "widest_gap_cm-1": 82, "branch_groups": [{"branches": 69, "range_cm-1": [0, 450], "kinetic_energy_percent": {"O": 53, "Ba": 26, "W": 12}}, {"branches": 15, "range_cm-1": [532, 771], "kinetic_energy_percent": {"O": 96}}, {"branches": 3, "range_cm-1": [826, 853], "kinetic_energy_percent": {"O": 99}}], "zero_point_energy_meV_per_atom": 55.9, "vibrational_free_energy_meV_per_atom": {"50 K": 56, "100 K": 53, "200 K": 39, "298 K": 17, "600 K": -88, "1000 K": -285}, "vibrational_entropy_J_per_K_mol_atoms": {"50 K": 2.5, "100 K": 8.0, "200 K": 17.8, "298 K": 25.3, "600 K": 40.7, "1000 K": 53.0}, "isochoric_heat_capacity_J_per_K_mol_atoms": {"50 K": 5.2, "100 K": 11.0, "200 K": 17.2, "298 K": 20.3, "600 K": 23.5, "1000 K": 24.4}, "isochoric_specific_heat_at_298_K_J_per_g_K": 0.292, "mean_on_site_force_constant_N_per_m": {"Ba": 96, "Lu": 266, "W": 644, "O": 193}, "rms_displacement_along_one_axis_at_298_K_Å": {"Ba": 0.085, "Lu": 0.059, "W": 0.057, "O": 0.094}, "rms_displacement_along_one_axis_at_0_K_Å": {"Ba": 0.037, "Lu": 0.028, "W": 0.026, "O": 0.061}, "rms_displacement_by_axis_at_298_K_Å": {"Ba": {"c": 0.086, "perpendicular to c": 0.085}, "Lu": {"c": 0.059, "perpendicular to c": 0.058}, "W": {"c": 0.057, "perpendicular to c": 0.057}, "O": {"c": 0.093, "perpendicular to c": 0.095}}}, "ground_state": {"method": "r²SCAN", "program": "dft", "energy_above_hull_meV_per_atom": 0, "magnetic_order": "none"}, "notes_on_the_results": {"notes": ["The zone's boundary is listed only where a wave doubles the cell. The softest mode there has 35% of its kinetic energy on Ba, 26% on W, 22% on Lu and 17% on O, and moves the atoms mostly perpendicular to c."]}, "run_times": {"this_property": ["r²SCAN single point, 91 runs: from 16 s (29 atoms, 128 k-points) to 2.6 min (58 atoms, 64 k-points) on 16 vCPUs, summing to 1.8 h.", "r²SCAN DFPT permittivity and Born charges with their ground state (29 atoms, 25 k-points, further k-points of its own for the field's response): 44 s on 16 vCPUs (AMD EPYC).", "phonopy, phonon spectrum and thermal properties from given force constants (29 atoms): 8 s on 4 vCPUs (AMD EPYC).", "phonopy, phonon density of states from given force constants (29 atoms): 4 s on 4 vCPUs (AMD EPYC).", "phonopy, phonon dispersion from given force constants (29 atoms): 2 s on 4 vCPUs (AMD EPYC).", "Together these used 30 vCPU-hours."]}}